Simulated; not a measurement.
{"formula": "Mg2Ga2Se2S3", "space_group": "P-3m1", "property": "Seebeck coefficient against doping and temperature", "of": {"carriers": "electrons"}, "method": {"name": "Boltzmann equation at a constant relaxation time, on r²SCAN's bands with spin–orbit coupling and without rVV10", "program": "The DFT code and BoltzTraP2 26.3.1", "known_error": "In our only tests with gaps over 1 eV in r²SCAN, on three oxides and TiCoSb, whose gaps reach 2.2 eV, it fell short of all 14 measured coefficients, typically by a third. Our checks add no k-points between the lines that a note describes, so a value can occasionally be off by several times what they show, above all where many bands cross near an edge, as in a supercell."}, "notes": ["Each mass is that of one parabolic band with as many electrons and the same conductivity or Seebeck coefficient.", "The values without an axis are for grains of all orientations side by side.", "While one sign of carrier conducts, the coefficient depends on how the relaxation time changes with energy, and not on its length. The second set of values has scattering in proportion to the density of states, which in doped crystals missed measurements by more, nearly always falling short, and sometimes had the wrong sign.", "Doping only moves the Fermi level in the static crystal's bands, which is crude at 10²¹ per cm³. Phonon drag and polarons are left out, and whether the crystal can be so doped or so heated isn't calculated.", "The remaining notes are on the crystal's structure and ground state.", "The gap in r²SCAN+rVV10 is typically 20 to 30% too narrow, by our tests."], "caution": "Some of these results are doubtful; see the notes after them.", "values": {"net_doping_per_cm3": [1e+18, 1e+19, 1e+20, 1e+21], "seebeck_coefficient_microvolt_per_K": {"300 K": [-295, -126, -67, null], "600 K": [-411, -229, -129, null], "900 K": [-513, -324, -185, null]}, "seebeck_coefficient_with_scattering_by_density_of_states_microvolt_per_K": {"300 K": [-243, -79, 30, null], "600 K": [-330, -143, -3, null], "900 K": [-394, -202, -44, null]}, "seebeck_coefficient_by_axis_microvolt_per_K": {"a": {"300 K": [-298, -128, -66, null], "600 K": [-416, -234, -131, null], "900 K": [-518, -330, -188, null]}, "c": {"300 K": [-282, -107, -81, null], "600 K": [-379, -195, -112, null], "900 K": [-466, -278, -143, null]}}, "conductivity_over_relaxation_time_1e18_per_ohm_m_s": {"300 K": [0.14, 1.3, 9.9, null], "600 K": [0.12, 1.2, 9.2, null], "900 K": [0.1, 1.0, 8.3, null]}, "conductivity_over_relaxation_time_by_axis_1e18_per_ohm_m_s": {"a": {"300 K": [0.18, 1.7, 14, null], "600 K": [0.16, 1.6, 13, null], "900 K": [0.14, 1.4, 11, null]}, "c": {"300 K": [0.063, 0.54, 2.4, null], "600 K": [0.046, 0.41, 2.4, null], "900 K": [0.032, 0.3, 2.0, null]}}, "fermi_level_above_the_conduction_band_bottom_eV": {"300 K": [-0.02, 0.07, 0.26, null], "600 K": [-0.11, 0.03, 0.22, null], "900 K": [-0.23, -0.05, 0.18, null]}, "conductivity_mass_in_electron_masses": {"300 K": [0.2, 0.21, 0.29, null], "600 K": [0.23, 0.24, 0.31, null], "900 K": [0.27, 0.28, 0.34, null]}, "seebeck_mass_in_electron_masses": {"300 K": [0.21, 0.22, 0.5, null], "600 K": [0.26, 0.29, 0.53, null], "900 K": [0.39, 0.41, 0.6, null]}, "highest_power_factor_over_relaxation_time_1e10_W_per_m_K2_s": {"300 K": 7.3, "600 K": 23, "900 K": 42}, "doping_at_that_power_factor_per_cm3": {"300 K": 3e+20, "600 K": 4e+20, "900 K": 5e+20}, "seebeck_coefficient_at_that_power_factor_microvolt_per_K": {"300 K": -55, "600 K": -91, "900 K": -113}, "with_a_coefficient_of_at_least_100_microvolt_per_K": {"highest_power_factor_over_relaxation_time_1e10_W_per_m_K2_s": {"300 K": 2.1, "600 K": 22}, "doping_at_that_power_factor_per_cm3": {"300 K": 1e+19, "600 K": 3e+20}, "seebeck_coefficient_at_that_power_factor_microvolt_per_K": {"300 K": -115, "600 K": -101}}, "gap_of_these_bands_eV": 1.98}, "structure": {"cell": {"a": 3.777, "c": 15.534}, "sites": [["Mg", "2d", "1/3", "2/3", 0.0964], ["Ga", "2d", "1/3", "2/3", 0.6789], ["Se", "2d", "1/3", "2/3", 0.3934], ["S", "1a", 0, 0, 0], ["S", "2d", "1/3", "2/3", 0.8193]], "relaxed_in": "r²SCAN+rVV10", "starting_structure": "a calculated one, made by putting other elements into a structure from the Materials Project or the Crystallography Open Database and relaxing it with the learned potential PET-OMat"}, "ground_state": {"method": "r²SCAN+rVV10", "program": "dft", "energy_above_hull_meV_per_atom": 2, "magnetic_order": "none"}, "notes_on_the_results": {"notes": ["The bands have a gap of 1.98 eV, against a gap of 2.02 eV without spin–orbit coupling.", "The sums count the calculated bands' states within 1.2 eV of the band edges, with BoltzTraP2's limit on the Fermi function's argument (fd._FD_XMAX) set to 60. For the second set, our script finds the mean squared velocity at each energy in bins of 0.005 meV, on up to eight randomly shifted k-meshes.", "BoltzTraP2 interpolated the bands from 1,070 k-points that symmetry leaves distinct, and misses further points near the edges by about 1 meV. The crystal's lattice planes lie up to 15.5 Å apart, so each k-point near a band edge was put on a line of 16 across the zone, at right angles to those planes. As a check, the sums were repeated with lines of half as many, and with a Fourier series that is smoother from one line to the next, each time with other random shifts. That changes the given tables of Seebeck coefficients and conductivities by 1% or less, with a coefficient's size taken as at least 86 μV/K and at most 500.", "A null Seebeck coefficient at one doping is where the Fermi level would lie over 0.5 eV beyond the gap, which wasn't calculated.", "The highest power factor is sought among the dopings of 10¹⁷ to 10²¹ per cm³ that give the coefficient the carriers' own sign, and leave the Fermi level within 0.5 eV of the gap. At 300 and 600 K its coefficient is under 100 μV/K in size, so the carriers' own conduction of heat would leave a poor thermoelectric."]}, "run_times": {"this_property": ["r²SCAN single point, 2 runs (9 atoms): 5 s (72 k-points) and 9 s (225 k-points) on 4 vCPUs (Intel Xeon 6975P-C).", "r²SCAN single point with band energies, 2 runs (9 atoms, 72 k-points): 4 s (bands at 3 k-points) and 7 s (bands at 38 k-points) on 4 vCPUs (Intel Xeon 6975P-C).", "r²SCAN+SOC single point with band energies, 3 runs (9 atoms, 72 k-points): from 9 s (bands at 27 k-points) to 20 s (bands at 96 k-points) on 16 vCPUs (AMD EPYC), summing to 41 s.", "r²SCAN+SOC single point with band energies (9 atoms, 72 k-points, bands at 3 k-points): 16 s on 4 vCPUs (AMD EPYC).", "r²SCAN+SOC single point with band energies, 4 runs (9 atoms, 72 k-points): from 32 s (bands at 237 k-points) to 2.0 min (bands at 236 k-points) on 16 vCPUs (Intel Xeon), summing to 4.5 min.", "BoltzTraP2, band interpolation and Boltzmann transport, 3 runs (9 atoms, 11 bands): from 37 s (542 irreducible k-points) to 55 s (1,070 irreducible k-points) on 4 vCPUs (AMD EPYC), summing to 2.4 min.", "Together these used 95 vCPU-minutes."]}}